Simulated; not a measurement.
{"material": "W(110) on RuB₂(110) (ruthenium diboride structure)", "family": "metal films on ceramics with which they would react", "design": {"metal": "W(110)", "substrate": "RuB2(110)"}, "interface": "W(110) on RuB₂(110) (ruthenium diboride structure)", "metal_structure": "bcc", "model": "A clean film on a clean face, at 0 K. It is strained to a common cell with at least six of its atoms to a layer, and never to a smaller one or a multiple of that, even where the two lattices match, so it usually meets the face at many different sites. The work of adhesion is the work to part them, or twice the metal's surface energy if that is less. The contact angle follows from it by the Young–Dupré equation.", "method": "r²SCAN+rVV10 with PAW at 450 eV, in the DFT code. The learned potential PET-MAD searched for the face's reconstruction and the film's placing, and DFT relaxed the lowest that it found, with the ceramic's lower half held and the film's outer layers rigid. There is no dipole correction. Each material's crystal and surface energy, and an insulator's band edges, were calculated once beforehand, and aren't among this design's timed runs.", "check_against_measurements": {"summary": "This method failed its check. On 45 pairs that would react, changes in the work of adhesion were 1.3 J/m² from those of liquid drops, mostly read at second hand, where 0.45 was allowed and predicting none gives 0.94. Under half of the large changes had the right sign. The drops' works were divided by 0.78, for temperature. A real drop lies on the products of its reaction, while this film lies on the unreacted crystal. The angle was not scored, and the height and any barrier are unchecked.", "properties": {}}, "work_of_adhesion_J_per_m2": 5.36, "work_to_part_J_per_m2": 5.36, "work_to_part_before_sides_relax_J_per_m2": 5.96, "work_to_part_by_PET_MAD_J_per_m2": 4.76, "given_back_as_sides_relax_J_per_m2": {"film": 0.19, "ceramic": 0.41}, "contact_angle_degrees": 68, "metal_surface_energy_J_per_m2": 3.91, "ceramic_surface_energy_mean_of_both_faces_J_per_m2": 2.53, "first_layer_above_highest_ceramic_atom_angstrom": 1.76, "first_layer_to_nearest_ceramic_atom": {"W–B": {"least_angstrom": 2.14, "mean_angstrom": 2.29, "film_atoms": 6, "film_atoms_near_the_least": 6, "near_means_within_angstrom": 0.35}, "W–Ru": {"least_angstrom": 2.65, "mean_angstrom": 2.78, "film_atoms": 6, "film_atoms_near_the_least": 6, "near_means_within_angstrom": 0.35}}, "in_the_top_angstrom_of_a_cell_of_the_bare_face": "4 B and 2 Ru", "area_angstrom2": 44.0, "film_principal_strains": [0.0421, -0.0052], "angle_as_laid_between_film_shortest_in_plane_bond_and_face_shortest_repeat_degrees": 18.6, "k_mesh": [5, 3, 1], "crystals": ["RuB₂ is indexed in Pmmn, with a = 2.862 Å, b = 4.634 Å, c = 4.035 Å, as DFT relaxed it. It started from the Crystallography Open Database's entry 1510818, which PET-MAD relaxed first."], "structure_relaxed_by_PET_MAD": {"cell_angstrom": [[-5.447, 0.0, 0.0], [0.0, -8.07, 0.0], [0.0, 0.0, 27.692]], "elements": ["B", "B", "B", "B", "Ru", "Ru", "Ru", "Ru", "B", "B", "B", "B", "B", "B", "B", "B", "Ru", "Ru", "Ru", "Ru", "B", "B", "B", "B", "B", "B", "B", "B", "Ru", "Ru", "Ru", "Ru", "B", "B", "B", "B", "B", "B", "B", "B", "Ru", "Ru", "Ru", "Ru", "B", "B", "B", "B", "W", "W", "W", "W", "W", "W", "W", "W", "W", "W", "W", "W", "W", "W", "W", "W", "W", "W", "W", "W", "W", "W", "W", "W"], "positions_angstrom": [[-1.672, -2.593, 5.5], [-1.672, -6.628, 5.5], [-4.396, -1.441, 5.5], [-4.396, -5.475, 5.5], [-2.494, -0.614, 5.904], [-2.494, -4.648, 5.904], [-5.218, -3.42, 5.906], [-5.218, -7.455, 5.906], [-0.543, -1.441, 6.182], [-0.543, -5.476, 6.182], [-3.267, -2.593, 6.18], [-3.267, -6.627, 6.18], [-0.165, -2.57, 7.791], [-0.165, -6.604, 7.791], [-2.888, -1.465, 7.791], [-2.888, -5.5, 7.791], [-0.932, -0.609, 8.297], [-0.932, -4.644, 8.297], [-3.655, -3.425, 8.296], [-3.655, -7.46, 8.296], [-4.43, -1.463, 8.753], [-4.43, -5.498, 8.753], [-1.707, -2.572, 8.753], [-1.707, -6.607, 8.753], [-4.104, -2.561, 10.222], [-4.078, -6.6, 10.233], [-1.376, -1.467, 10.222], [-1.359, -5.506, 10.234], [-4.872, -0.603, 10.707], [-4.858, -4.648, 10.705], [-2.17, -3.424, 10.691], [-2.135, -7.464, 10.727], [-2.924, -1.477, 11.191], [-2.903, -5.505, 11.205], [-0.208, -2.568, 11.175], [-0.175, -6.589, 11.208], [-2.584, -2.552, 12.722], [-2.507, -6.595, 12.727], [-5.309, -1.477, 12.676], [-5.234, -5.524, 12.766], [-3.302, -0.601, 13.134], [-3.299, -4.595, 13.114], [-0.663, -3.466, 13.036], [-0.507, -7.506, 13.123], [-1.411, -1.494, 13.768], [-1.37, -5.526, 13.65], [-4.286, -2.565, 13.639], [-4.006, -6.598, 13.767], [-0.457, -2.58, 15.61], [-3.226, -2.594, 15.502], [-2.461, -5.296, 15.626], [-1.556, -8.083, 15.578], [0.202, -5.334, 15.307], [-4.276, -7.951, 15.621], [0.344, -1.262, 17.774], [-2.383, -1.27, 17.772], [-1.469, -3.965, 17.72], [-0.602, -6.642, 17.744], [-4.21, -3.963, 17.74], [-3.335, -6.64, 17.743], [-0.582, -2.614, 19.956], [-3.306, -2.614, 19.956], [-2.398, -5.304, 19.956], [-1.49, -7.994, 19.956], [0.326, -5.304, 19.956], [-4.213, -7.994, 19.956], [0.326, -1.269, 22.192], [-2.398, -1.269, 22.192], [-1.49, -3.959, 22.192], [-0.582, -6.649, 22.192], [-4.213, -3.959, 22.192], [-3.306, -6.649, 22.192]]}, "structure_relaxed_by_DFT": {"cell_angstrom": [[-5.447, 0.0, 0.0], [0.0, -8.07, 0.0], [0.0, 0.0, 27.692]], "elements": ["B", "B", "B", "B", "Ru", "Ru", "Ru", "Ru", "B", "B", "B", "B", "B", "B", "B", "B", "Ru", "Ru", "Ru", "Ru", "B", "B", "B", "B", "B", "B", "B", "B", "Ru", "Ru", "Ru", "Ru", "B", "B", "B", "B", "B", "B", "B", "B", "Ru", "Ru", "Ru", "Ru", "B", "B", "B", "B", "W", "W", "W", "W", "W", "W", "W", "W", "W", "W", "W", "W", "W", "W", "W", "W", "W", "W", "W", "W", "W", "W", "W", "W"], "positions_angstrom": [[-1.672, -2.593, 5.5], [-1.672, -6.628, 5.5], [-4.396, -1.441, 5.5], [-4.396, -5.475, 5.5], [-2.494, -0.614, 5.904], [-2.494, -4.648, 5.904], [-5.218, -3.42, 5.906], [-5.218, -7.455, 5.906], [-0.543, -1.441, 6.182], [-0.543, -5.476, 6.182], [-3.267, -2.593, 6.18], [-3.267, -6.627, 6.18], [-0.165, -2.57, 7.791], [-0.165, -6.604, 7.791], [-2.888, -1.465, 7.791], [-2.888, -5.5, 7.791], [-0.932, -0.609, 8.297], [-0.932, -4.644, 8.297], [-3.655, -3.425, 8.296], [-3.655, -7.46, 8.296], [-4.43, -1.463, 8.753], [-4.43, -5.498, 8.753], [-1.707, -2.572, 8.753], [-1.707, -6.607, 8.753], [-4.101, -2.562, 10.234], [-4.082, -6.595, 10.229], [-1.372, -1.472, 10.233], [-1.368, -5.502, 10.229], [-4.865, -0.611, 10.706], [-4.872, -4.632, 10.698], [-2.159, -3.425, 10.714], [-2.142, -7.464, 10.708], [-2.917, -1.476, 11.204], [-2.908, -5.496, 11.198], [-0.205, -2.573, 11.206], [-0.173, -6.574, 11.18], [-2.599, -2.537, 12.755], [-2.506, -6.59, 12.704], [-5.302, -1.478, 12.703], [-5.248, -5.498, 12.758], [-3.284, -0.549, 13.124], [-3.273, -4.616, 13.103], [-0.68, -3.44, 13.135], [-0.513, -7.515, 13.032], [-1.415, -1.413, 13.756], [-1.334, -5.601, 13.712], [-4.246, -2.587, 13.651], [-4.045, -6.546, 13.709], [-0.346, -2.363, 15.582], [-3.106, -2.328, 15.448], [-2.277, -5.02, 15.627], [-1.471, -7.806, 15.486], [0.424, -5.042, 15.39], [-4.229, -7.738, 15.569], [0.441, -1.011, 17.741], [-2.297, -1.003, 17.713], [-1.371, -3.685, 17.711], [-0.486, -6.382, 17.701], [-4.104, -3.714, 17.695], [-3.216, -6.387, 17.713], [-0.477, -2.349, 19.921], [-3.2, -2.349, 19.921], [-2.292, -5.039, 19.921], [-1.385, -7.728, 19.921], [0.431, -5.039, 19.921], [-4.108, -7.728, 19.921], [0.431, -1.004, 22.156], [-2.292, -1.004, 22.156], [-1.384, -3.694, 22.156], [-0.477, -6.384, 22.156], [-4.108, -3.694, 22.156], [-3.2, -6.384, 22.156]]}, "notes_on_the_results": {"warnings": ["The ceramic's top, from which the height is taken, is at its highest B, and 0.26 Å above the bare face's. Of the atoms in its outer 1 Å, 4 of 8 B have risen by 0.16 to 0.26 Å and 2 of 8 B have sunk by 0.11 Å. The rest have kept their heights within 0.1 Å.", "The ceramic itself would cleave for less than the work of adhesion, at 5.05 J/m².", "By PET-MAD's energies of known phases, these two would react, by 0.13 eV an atom. This is their contact before any new phase has grown."]}, "run_times": ["search of a film's placings with PET-MAD (72 atoms): 64 s on 16 vCPUs (AMD EPYC).", "r²SCAN+rVV10 relaxation of a slab, 5 runs (24 to 72 atoms): 35 to 334 s each on 16 vCPUs (Intel Xeon)."]}